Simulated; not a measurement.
{"formula": "NbVNiRh", "space_group": "Pmmm", "property": "magnetic ordering temperature, exchange couplings and magnons", "method": {"name": "r²SCAN linear response, with a classical Monte Carlo", "program": "The DFT code and UppASD 6.0.2"}, "notes": ["The spins are turned slightly, with all the electrons free to relax, and the energy is mapped on E = −Σ J e·e over pairs of unit vectors, so a positive J favours parallel spins.", "The model leaves out anisotropy, which can hold a collinear order against a small gain.", "The Curie–Weiss temperature is much rougher than an ordering temperature, and can have the wrong sign where couplings compete.", "A coupling's neighbours are the number of such pairs that an atom of its first site has, on average.", "The remaining notes are on the crystal's structure and ground state.", "r²SCAN can give a metal moments that are too large, or that the real one lacks, and can choose the wrong order."], "caution": "Some of these results are doubtful; see the notes after them.", "values": {"neel_temperature_K": null, "mean_field_temperature_K": null, "curie_weiss_temperature_K": -203, "model_keeps_the_order": false, "magnon_bandwidth_meV": null, "mean_spins_with_what_they_induce_μB": {"V": 1.09}, "chief_couplings": [{"pair": "V–V", "distance_Å": 3.81, "neighbours": 6, "spins": "67% opposed", "J_meV": {"from": -2.1, "to": -1.5}}, {"pair": "V–V", "distance_Å": 5.38, "neighbours": 4, "spins": "opposed", "J_meV": -13.7}, {"pair": "V–V", "distance_Å": 5.38, "neighbours": 8, "spins": "half opposed", "J_meV": 3.9}, {"pair": "V–V", "distance_Å": 7.59, "neighbours": 2, "spins": "parallel", "J_meV": -2.0}, {"pair": "V–V", "distance_Å": 7.62, "neighbours": 2, "spins": "parallel", "J_meV": -1.3}, {"pair": "V–V", "distance_Å": 7.63, "neighbours": 2, "spins": "parallel", "J_meV": -2.0}, {"pair": "V–V", "distance_Å": 8.52, "neighbours": 4, "spins": "parallel", "J_meV": -0.8}, {"pair": "V–V", "distance_Å": 8.52, "neighbours": 4, "spins": "opposed", "J_meV": -0.4}, {"pair": "V–V", "distance_Å": 8.52, "neighbours": 8, "spins": "opposed", "J_meV": 0.1}, {"pair": "V–V", "distance_Å": 9.33, "neighbours": 8, "spins": "parallel", "J_meV": -0.45}, {"pair": "V–V", "distance_Å": 9.33, "neighbours": 8, "spins": "opposed", "J_meV": -0.2}]}, "structure": {"cell": {"a": 3.808, "b": 3.794, "c": 3.816}, "sites": [["Nb", "1a", 0, 0, 0], ["V", "1d", 0.5, 0, 0.5], ["Ni", "1f", 0.5, 0.5, 0], ["Rh", "1g", 0, 0.5, 0.5]], "relaxed_in": "r²SCAN", "starting_structure": "a calculated one from the Alexandria database"}, "ground_state": {"method": "r²SCAN", "program": "dft", "energy_above_hull_meV_per_atom": 71, "magnetic_order": "antiferromagnetic"}, "notes_on_the_results": {"notes": ["The state that began with all its spins parallel has lost its moments, and lies 23 meV per spin above this order in r²SCAN, which is far less than parallel spins do in the model. So its spins don't follow the model, and none of these values can be relied on.", "In this calculation it is a metal.", "All of one atom's couplings add up to: V +58.9 meV. In such a sum each counts as positive where it favours this order. The model fades them out between 12 and 24 Å, and each sum is of the faded ones, though the chief couplings are given whole. In the model, parallel spins lie 56 meV per spin above this order, with the structure held.", "Cooled in UppASD, the model ends in a spiral or canted state, 1.5 meV per spin below this order. That gain is 4.9% of the cooled state's energy. In that state the V–V pairs at 5.38 Å that are opposed in this order have a mean cosine of −0.25, and the V–V pairs at 5.38 Å that are parallel in this order have a mean cosine of −0.50.", "In a classical Monte Carlo (UppASD) the cooled state orders at 165 K, against 240 K in mean field. Since that state isn't the collinear order that was calculated, neither of its temperatures is given as a value. Couplings from small turns may not hold so far from the calculated order, so they suggest only that turning some spins would lower it. Moments this small change their size as they turn, which the model leaves out, so the temperatures may be wrong by a factor of two or more.", "The response is on a k-mesh of 1,053 points, with a smearing of 0.1 eV.", "A metal's distant couplings converge slowly. In our test on 142 metals of up to 16 atoms, by the force theorem, a k-mesh 1.5 times as fine, with the couplings faded out by 36 Å, changed the mean-field temperature by a median 1%. It changed those stiffnesses and magnon speeds that we would give as values by a median 3%, and one in ten by over 14%, and it reversed the order's stability against small turns in 9 of the metals."]}, "run_times": {"this_property": ["r²SCAN single point (8 atoms, 128 k-points, spin-polarised, light settings): 9 s on 4 vCPUs (AMD EPYC).", "r²SCAN single point with exchange couplings (8 atoms, 1,053 k-points, spin-polarised): 20 min on 8 vCPUs (Intel Xeon).", "UppASD, classical Heisenberg Monte Carlo temperature scan with the model's ground state (2 spins and 1,020 couplings per cell, supercells of some thousands of spins): 8.6 min on 2 vCPUs (Intel Xeon).", "Together these used 2.9 vCPU-hours."]}}